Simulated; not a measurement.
{"material": "amorphous SiO₂/largely crystalline HfO₂ with an oxide layer of 50% Ac and 50% Ge", "family": "dipole layers between amorphous silica and largely crystalline hafnia", "design": {"dopant": "Ge", "codopant": "Ac", "share": 50}, "added_cations_1e14_per_cm2": {"Ac": 3.63, "Ge": 3.63}, "method": "Learned potentials made this structure. NEP89 quenched the two films, and PET-MAD relaxed them, and then, with every mass set to 25 u, melted the middle of the stack at 5000 K, held it at 3200 K for 4.5 ps, cooled it to 1400 K in 9 ps and then to 100 K, and relaxed it. r²SCAN at 500 eV (PAW, Γ point, dipole correction) then relaxed it for up to 12 steps, towards 0.12 eV/Å. Atoms tagged 0 stayed where the potentials put them, and those tagged 2 moved as one body. The undoped stacks' and crystalline oxides' values were calculated beforehand in the DFT code, with the same PAW files. A threshold shift is the vacuum step of a blank, which is the same stack with a layer of HfO₂, less this stack's.", "check_against_measurements": "This method missed its check: for six elements, differences between mean shifts were 0.32 V off, where 0.25 was allowed and predicting no change gives 0.44. That supports a large change's direction, and not its size. The other quantities are unchecked. No measured shift was compared for Ac. No measured shift was compared for Ge.", "limits": "There is no silicon channel, gate metal or fixed charge, and the layer was put at the interface by hand. The potentials have no explicit long-range electrostatics. PET-MAD's energies favour large dipoles more than r²SCAN's do, so it probably exaggerates differences between layers. The slab's free faces can set its gap. The melt's height is fixed by an assumed volume for each oxide, which the added thickness mostly repeats.", "note": "This is one small glass. Its step scatters from glass to glass by 0.6 to 1.2 V, depending on the layer, so only the mean of many is a prediction. A state's shares are as the DFT code divides it among the atoms, and another division would give other shares.", "zero_of_the_shifts": "The blank only adds HfO₂ to HfO₂, which should shift nothing, yet its vacuum step lies 0.26 ± 0.05 V from that of the stack with no layer, for an unknown cause. So the zero of these shifts is unsure by about that much, and those from the blank were mostly more negative than the measured ones.", "threshold_shift_of_all_cells_V": {"mean": -0.442, "standard_error": 0.082, "cells": 124, "mean_from_the_stack_with_no_layer": -0.177}, "r2SCAN": {"vacuum_step_hafnia_less_silica_eV": -1.863, "slab_gap_eV": 3.916, "highest_filled_state_shares": {"Si": 0.02, "O": 0.95, "Hf": 0.02, "Ac": 0.01, "Ge": 0.0}, "lowest_empty_state_shares": {"Si": 0.03, "O": 0.59, "Hf": 0.08, "Ac": 0.03, "Ge": 0.27}, "threshold_shift_V": -0.442, "largest_force_left_eV_per_angstrom": 0.062, "dopants": {"Ac": {"effective_coordination_number": 5.45, "oxygen_bond_angstrom": 2.516, "share_of_its_oxygens_on_Si": 0.71, "share_of_its_oxygens_on_Hf": 0.33}, "Ge": {"effective_coordination_number": 4.18, "oxygen_bond_angstrom": 1.787, "share_of_its_oxygens_on_Si": 0.38, "share_of_its_oxygens_on_Hf": 0.38}}, "Si_O_Si_bridges": 40, "oxygens_on_one_Si": 17, "O_O_bonds": 0}, "structure_from_the_learned_potentials": {"cell_angstrom": [10.5, 10.5, 30.0], "elements": "Si O Si Si Si O O Si O O Si O O O O O Si O Si O O O O Si O Si Si O O O O Si O O O Si Si Si O O O Si Si Si Si O Si O O O O O O Si O O Si O O O O O O O O O Si O O Si O O Hf Hf O O O O Hf O Hf O O O O O O O Hf O O O O Hf Hf O O O Hf Hf O O Hf Hf O O O Hf O O O O O O O Hf Hf O Hf O O O O O O O O Hf O Hf O Hf Hf O O Hf O Hf O Hf O Hf Hf O O O Ac O O Ge O O O O O Ge O Ge O Ge O Ac Ac Ac O O", "tags": "0001010000011000011101010110001101000011101101101010110000110100111010112122212111221112112122221221222122112211222122111122111212112112212211111111111111111111111111", "positions_angstrom": [[4.517, 4.554, 6.465], [3.075, 4.313, 7.159], [4.161, 9.939, 6.482], [7.391, 9.21, 12.668], [8.043, 7.101, 6.548], [4.245, 0.938, 10.556], [4.951, 3.144, 5.809], [3.866, 0.668, 8.963], [1.1, 3.578, 8.825], [8.564, 9.489, 8.914], [5.426, 1.963, 6.826], [10.061, 10.216, 11.042], [10.48, 1.741, 12.706], [9.339, 2.092, 8.554], [1.422, 2.11, 6.718], [8.844, 5.83, 5.952], [1.598, 0.598, 7.299], [5.835, 9.468, 12.515], [4.295, 2.408, 11.399], [8.09, 8.541, 11.333], [9.036, 8.365, 6.61], [5.498, 3.464, 11.156], [6.899, 2.22, 7.391], [0.577, 8.058, 13.777], [2.257, 0.732, 8.777], [5.407, 5.131, 11.338], [9.262, 8.985, 10.294], [7.51, 6.721, 8.046], [4.508, 1.939, 8.18], [8.569, 0.456, 6.657], [6.453, 5.632, 12.422], [1.089, 7.316, 10.982], [5.689, 4.797, 7.572], [1.814, 5.467, 18.646], [2.621, 10.382, 6.263], [6.006, 6.187, 8.344], [9.541, 4.578, 6.667], [8.461, 1.982, 7.172], [3.837, 5.387, 11.865], [5.676, 5.908, 9.914], [2.261, 8.381, 11.176], [9.264, 9.726, 7.447], [2.416, 4.658, 11.454], [5.719, 7.218, 17.34], [1.624, 3.633, 7.272], [8.839, 1.739, 15.923], [9.868, 0.254, 12.554], [5.227, 0.574, 6.011], [3.794, 4.85, 16.97], [0.638, 4.596, 6.408], [1.308, 4.118, 12.54], [5.017, 7.252, 7.624], [6.109, 1.289, 15.545], [2.66, 0.897, 16.287], [9.304, 4.631, 8.301], [4.519, 5.859, 5.474], [5.155, 7.275, 5.997], [0.322, 10.137, 7.491], [7.723, 8.278, 13.952], [4.282, 1.795, 12.946], [6.736, 7.377, 5.613], [10.367, 7.818, 9.998], [4.384, 8.617, 5.576], [4.37, 9.854, 8.122], [0.296, 7.191, 12.441], [9.867, 3.489, 10.787], [10.341, 3.372, 12.36], [8.979, 3.137, 6.15], [6.993, 8.276, 17.131], [10.008, 3.449, 9.186], [1.046, 1.219, 16.108], [1.621, 5.81, 10.598], [3.714, 2.987, 23.005], [1.965, 6.702, 20.397], [8.957, 1.576, 22.52], [3.716, 1.614, 24.48], [1.967, 4.105, 22.703], [0.276, 8.797, 17.102], [0.215, 2.99, 23.001], [7.265, 2.763, 20.716], [5.474, 1.437, 20.307], [3.526, 0.243, 20.292], [5.462, 1.576, 22.519], [3.712, 6.874, 24.451], [2.03, 2.802, 18.877], [0.246, 7.948, 20.84], [8.87, 10.268, 18.581], [1.969, 9.361, 22.691], [5.451, 6.622, 20.466], [5.094, 3.718, 14.604], [7.214, 4.435, 24.524], [5.899, 5.794, 18.376], [3.711, 4.432, 24.526], [0.218, 8.245, 22.972], [5.462, 5.583, 24.089], [8.963, 4.102, 22.709], [8.901, 4.826, 18.933], [3.72, 9.671, 24.51], [8.967, 0.32, 24.097], [0.031, 9.049, 19.068], [5.462, 4.102, 22.714], [0.216, 4.435, 24.518], [7.217, 8.241, 22.976], [3.537, 4.087, 18.865], [0.214, 6.874, 24.443], [5.46, 6.83, 22.497], [3.702, 2.716, 20.89], [8.931, 6.396, 20.467], [5.472, 9.359, 22.694], [1.967, 6.834, 22.493], [8.93, 7.761, 19.02], [5.228, 3.023, 18.928], [7.212, 1.617, 24.481], [0.219, 9.672, 24.51], [0.216, 1.616, 24.471], [8.968, 1.365, 20.112], [3.718, 8.242, 22.973], [7.212, 6.875, 24.452], [7.033, 4.074, 19.048], [3.733, 7.983, 20.816], [7.485, 2.056, 18.345], [10.009, 2.19, 18.456], [8.958, 6.831, 22.494], [7.221, 9.672, 24.515], [0.234, 4.034, 16.835], [0.254, 5.455, 20.605], [7.086, 5.394, 20.644], [1.966, 5.583, 24.082], [0.125, 9.678, 13.589], [7.212, 2.988, 23.007], [0.14, 2.759, 20.808], [7.224, 9.216, 19.25], [8.964, 5.582, 24.084], [2.117, 8.086, 14.264], [7.198, 7.952, 20.877], [5.469, 0.32, 24.098], [1.97, 1.578, 22.518], [0.298, 4.076, 19.053], [8.967, 9.36, 22.692], [1.97, 0.32, 24.096], [2.868, 10.403, 17.52], [1.966, 1.515, 20.472], [3.838, 9.275, 18.918], [3.766, 5.454, 20.32], [5.945, 6.267, 15.861], [6.811, 3.88, 16.71], [8.832, 9.365, 15.885], [1.991, 8.166, 18.937], [0.356, 0.228, 20.198], [7.227, 2.13, 16.612], [7.309, 0.237, 20.61], [5.56, 10.479, 18.831], [10.151, 7.381, 14.925], [3.545, 2.287, 16.288], [9.295, 4.058, 13.334], [10.347, 2.356, 16.726], [8.29, 0.109, 12.979], [5.262, 4.653, 16.069], [3.403, 0.385, 14.875], [4.556, 1.977, 14.786], [5.508, 8.018, 19.013], [3.559, 9.598, 12.676], [8.02, 5.849, 14.048], [1.919, 7.065, 16.574], [4.175, 7.796, 17.101], [2.955, 3.194, 10.904]]}, "structure_after_r2SCAN": {"cell_angstrom": [10.5, 10.5, 30.0], "elements": "Si O Si Si Si O O Si O O Si O O O O O Si O Si O O O O Si O Si Si O O O O Si O O O Si Si Si O O O Si Si Si Si O Si O O O O O O Si O O Si O O O O O O O O O Si O O Si O O Hf Hf O O O O Hf O Hf O O O O O O O Hf O O O O Hf Hf O O O Hf Hf O O Hf Hf O O O Hf O O O O O O O Hf Hf O Hf O O O O O O O O Hf O Hf O Hf Hf O O Hf O Hf O Hf O Hf Hf O O O Ac O O Ge O O O O O Ge O Ge O Ge O Ac Ac Ac O O", "tags": "0001010000011000011101010110001101000011101101101010110000110100111010112122212111221112112122221221222122112211222122111122111212112112212211111111111111111111111111", "positions_angstrom": [[4.517, 4.554, 6.465], [3.075, 4.313, 7.159], [4.161, 9.939, 6.482], [7.49, 9.232, 12.49], [8.043, 7.101, 6.548], [4.273, 0.94, 10.527], [4.951, 3.144, 5.809], [3.866, 0.668, 8.963], [1.1, 3.578, 8.825], [8.564, 9.489, 8.914], [5.426, 1.963, 6.826], [10.17, 10.244, 10.86], [10.59, 1.759, 12.56], [9.339, 2.092, 8.554], [1.422, 2.11, 6.718], [8.844, 5.83, 5.952], [1.598, 0.598, 7.299], [5.97, 9.536, 12.212], [4.323, 2.436, 11.299], [8.293, 8.463, 11.28], [9.036, 8.365, 6.61], [5.551, 3.462, 11.066], [6.899, 2.22, 7.391], [0.657, 8.092, 13.538], [2.257, 0.732, 8.777], [5.455, 5.116, 11.31], [9.393, 8.956, 10.197], [7.51, 6.721, 8.046], [4.508, 1.939, 8.18], [8.569, 0.456, 6.657], [6.504, 5.61, 12.385], [1.233, 7.354, 10.78], [5.689, 4.797, 7.572], [1.777, 5.61, 18.369], [2.621, 10.382, 6.263], [6.006, 6.187, 8.344], [9.541, 4.578, 6.667], [8.461, 1.982, 7.172], [3.886, 5.356, 11.821], [5.694, 5.928, 9.904], [2.398, 8.418, 10.981], [9.264, 9.726, 7.447], [2.481, 4.674, 11.322], [5.674, 7.489, 16.98], [1.624, 3.633, 7.272], [8.748, 1.986, 15.596], [9.982, 0.286, 12.362], [5.227, 0.574, 6.011], [3.789, 5.092, 16.726], [0.638, 4.596, 6.408], [1.378, 4.153, 12.413], [5.017, 7.252, 7.624], [6.009, 1.492, 15.342], [2.514, 1.117, 16.087], [9.304, 4.631, 8.301], [4.519, 5.859, 5.474], [5.155, 7.275, 5.997], [0.322, 10.137, 7.491], [7.723, 8.358, 13.826], [4.26, 1.861, 12.841], [6.736, 7.377, 5.613], [10.511, 7.848, 9.781], [4.384, 8.617, 5.576], [4.37, 9.854, 8.122], [0.38, 7.231, 12.202], [9.841, 3.542, 10.773], [10.417, 3.395, 12.305], [8.979, 3.137, 6.15], [6.937, 8.556, 16.813], [10.008, 3.449, 9.186], [0.919, 1.434, 15.784], [1.741, 5.83, 10.43], [3.665, 3.225, 22.635], [1.923, 6.9, 20.049], [8.908, 1.814, 22.149], [3.667, 1.853, 24.109], [1.917, 4.343, 22.332], [0.283, 9.008, 16.766], [0.166, 3.228, 22.63], [7.227, 3.008, 20.376], [5.454, 1.664, 19.923], [3.527, 0.464, 20.012], [5.413, 1.814, 22.149], [3.662, 7.112, 24.08], [1.947, 2.972, 18.535], [0.196, 8.175, 20.482], [8.833, 10.495, 18.227], [1.92, 9.599, 22.321], [5.416, 6.859, 20.097], [4.938, 3.879, 14.382], [7.165, 4.673, 24.153], [5.93, 6.089, 18.034], [3.662, 4.67, 24.155], [0.168, 8.483, 22.601], [5.413, 5.821, 23.718], [8.914, 4.34, 22.338], [8.861, 5.08, 18.585], [3.671, 9.909, 24.139], [8.918, 0.558, 23.726], [0.007, 9.269, 18.692], [5.413, 4.341, 22.343], [0.167, 4.673, 24.148], [7.168, 8.479, 22.605], [3.467, 4.243, 18.578], [0.164, 7.113, 24.073], [5.411, 7.068, 22.127], [3.632, 2.975, 20.501], [8.886, 6.642, 20.098], [5.422, 9.597, 22.324], [1.917, 7.072, 22.122], [8.896, 7.989, 18.643], [5.211, 3.276, 18.585], [7.162, 1.855, 24.11], [0.169, 9.91, 24.139], [0.167, 1.854, 24.1], [8.912, 1.588, 19.725], [3.669, 8.48, 22.602], [7.162, 7.113, 24.081], [6.999, 4.339, 18.712], [3.679, 8.219, 20.471], [7.43, 2.292, 18.04], [9.933, 2.428, 18.092], [8.909, 7.069, 22.123], [7.172, 9.91, 24.144], [0.186, 4.29, 16.512], [0.193, 5.683, 20.28], [7.04, 5.628, 20.317], [1.917, 5.821, 23.711], [0.253, 9.716, 13.377], [7.162, 3.226, 22.636], [0.088, 2.977, 20.454], [7.17, 9.448, 18.858], [8.915, 5.82, 23.714], [2.198, 8.079, 14.013], [7.16, 8.195, 20.505], [5.42, 0.558, 23.728], [1.921, 1.816, 22.147], [0.234, 4.277, 18.742], [8.917, 9.598, 22.322], [1.92, 0.559, 23.725], [2.635, 10.712, 17.406], [1.927, 1.679, 20.098], [3.764, 9.492, 18.597], [3.745, 5.697, 19.962], [5.874, 6.52, 15.53], [6.8, 4.142, 16.36], [8.874, 9.631, 15.544], [1.956, 8.32, 18.594], [0.305, 0.451, 19.841], [7.16, 2.372, 16.311], [7.246, 0.473, 20.233], [5.487, 10.726, 18.455], [10.224, 7.438, 14.687], [3.401, 2.507, 16.11], [9.436, 4.035, 13.364], [10.26, 2.622, 16.357], [8.411, 0.127, 12.812], [5.214, 4.906, 15.754], [3.334, 0.533, 14.768], [4.442, 2.143, 14.639], [5.439, 8.275, 18.682], [3.687, 9.604, 12.589], [8.166, 5.927, 13.938], [1.886, 7.093, 16.272], [4.136, 8.088, 16.756], [3.005, 3.217, 10.749]]}, "run_times": ["melt and quench of 2 cells with the learned potential PET-MAD, 64 runs (166 atoms): 2,563 to 6,130 s each on 4 vCPUs (AMD EPYC, Intel Xeon).", "r²SCAN relaxation, 128 runs (166 atoms): 280 to 3,673 s each on 16 vCPUs (AMD EPYC, Intel Xeon).", "HSE06 single point, 4 runs (166 atoms): 729 to 1,142 s each on 16 vCPUs (AMD EPYC)."]}